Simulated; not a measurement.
{"formula": "YCuS2", "space_group": "P-42_1m", "property": "electric field gradients and quadrupole couplings", "method": {"name": "r²SCAN", "program": "dft", "known_error": "In our tests on 74 crystals, 83 quadrupole couplings of various elements lay typically 10% from the measured ones, and within 25% four times in five, though small ones can be far off."}, "notes": ["The gradients are for atoms at rest. Vzz is the tensor's principal value of largest size. A coupling is the size of eQVzz/h, for the isotope's tabulated quadrupole moment Q (Stone, IAEA, INDC(NDS)-0833, 2021).", "The remaining notes are on the crystal's structure and ground state.", "r²SCAN puts Cu's and Ag's filled d levels too high, so such a compound's gap is typically 0.6 to 1.1 eV too narrow, and can close."], "caution": "Some of these results are doubtful; see the notes after them.", "structure": {"cell": {"a": 6.247, "c": 4.205}, "sites": [["Y", "2c", 0, 0.5, 0.2781], ["Cu", "2a", 0, 0, 0], ["S", "4e", 0.1999, 0.6999, 0.7779]], "relaxed_in": "r²SCAN", "starting_structure": "a calculated one from the Alexandria database"}, "values": {"sites": {"Y": {"Vzz_1e21_V_per_m2": 3.34, "asymmetry": 0.99}, "Cu": {"Vzz_1e21_V_per_m2": 3.71, "asymmetry": 0.0, "Vzz_axis": "along c", "isotope": "63Cu", "quadrupole_coupling_size_MHz": 19.7, "highest_NQR_line_MHz": 9.87}, "S": {"Vzz_1e21_V_per_m2": 5.46, "asymmetry": 0.54, "isotope": "33S", "quadrupole_coupling_size_MHz": 9.17, "highest_NQR_line_MHz": 4.8}}}, "ground_state": {"method": "r²SCAN", "program": "dft", "energy_above_hull_meV_per_atom": 46, "magnetic_order": "none"}, "notes_on_the_results": {"notes": ["By Löwdin's projections, Cu's d orbitals hold 9.81 electrons, and dxy + dx²−y² − (dxz + dyz)/2 − dz² is −0.03, with z along the axis of Vzz. These counts move charge from anions to cations, so they compare only between sites with like neighbours, and to about 0.03 electron. A positive imbalance makes Vzz more positive, but uneven p orbitals, which aren't counted, often outweigh it.", "Where the asymmetry is near 1, Vzz's sign and axis say little.", "The remaining notes are on the crystal's structure and ground state.", "The crystal lies 46 meV per atom above another structure of this formula, one from the Materials Project in space group Pnma."]}, "run_times": {"this_property": ["r²SCAN single point with electric field gradients (8 atoms, 216 k-points): 21 s on 4 vCPUs (Intel Xeon).", "r²SCAN single point (8 atoms, 216 k-points): 28 s on 4 vCPUs (Intel Xeon).", "Together these used 3.3 vCPU-minutes."]}}